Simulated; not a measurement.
{"formula": "BaCa6V4O17", "space_group": "R-3m", "property": "electronic permittivity and Born charges", "method": {"name": "HSE06 perturbation theory, with the ions held, on the structure from r²SCAN", "program": "dft", "known_error": "In our tests of HSE06 on 19 crystals without moments, the electronic permittivity was typically 2% from the measured one, and at worst 35% too low."}, "notes": ["The indices and the reflectance, at normal incidence, hold well below the gap and above the vibrations, and the polarisability is by Clausius and Mossotti's relation. A single permittivity is a mean over directions, and the single index and the reflectance follow from the mean electronic permittivity. The principal indices are listed lowest first, and the birefringence is their spread.", "Tensors have x along a and y in the plane of a and b, and a Born tensor is that of the atom at its site's listed position, with a row for each direction of the field. An element's sites are numbered in the structure's order.", "The structure's stability wasn't tested in HSE06.", "The remaining notes are on the crystal's structure and ground state.", "In our tests on thirteen oxides of pentavalent V, the gap in r²SCAN was from 13% narrower than the measured one to 30% wider, and more often wider."], "structure": {"cell": {"a": 7.245, "c": 26.159}, "sites": [["Ba", "3a", 0, 0, 0], ["Ca", "18h", 0.1528, 0.8472, 0.4373], ["V", "6c", 0, 0, 0.1353], ["V", "6c", 0, 0, 0.3173], ["O", "3b", 0, 0, 0.5], ["O", "6c", 0, 0, 0.2009], ["O", "6c", 0, 0, 0.3842], ["O", "18h", 0.1256, 0.8744, 0.7074], ["O", "18h", 0.1287, 0.8713, 0.1159]], "relaxed_in": "r²SCAN", "starting_structure": "a guess, made by putting other elements into another crystal's structure, and relaxing or resizing it with learned potentials"}, "values": {"electronic_permittivity": 3.4, "refractive_index": 1.84, "principal_refractive_indices": [1.833, 1.848, 1.848], "birefringence": 0.015, "reflectance_below_the_gap": 0.088, "electronic_polarisability_Å3_per_formula_unit": 42.0, "electronic_permittivity_tensor": [[3.41, 0, 0], [0, 3.41, 0], [0, 0, 3.36]], "born_charges_e": [{"site": "Ba", "mean": 3.03, "tensor": [[3.29, 0, 0], [0, 3.29, 0], [0, 0, 2.52]]}, {"site": "Ca", "mean": 2.55, "tensor": [[2.6, -0.05, -0.12], [-0.05, 2.55, 0.07], [0.17, -0.1, 2.5]]}, {"site": "V1", "mean": 3.52, "tensor": [[3.63, 0, 0], [0, 3.63, 0], [0, 0, 3.28]]}, {"site": "V2", "mean": 3.55, "tensor": [[3.29, 0, 0], [0, 3.29, 0], [0, 0, 4.07]]}, {"site": "O1", "mean": -2.52, "tensor": [[-2.57, 0, 0], [0, -2.57, 0], [0, 0, -2.41]]}, {"site": "O2", "mean": -1.72, "tensor": [[-1.06, 0, 0], [0, -1.06, 0], [0, 0, -3.05]]}, {"site": "O3", "mean": -2.16, "tensor": [[-1.29, 0, 0], [0, -1.29, 0], [0, 0, -3.89]]}, {"site": "O4", "mean": -1.8, "tensor": [[-2.45, 0.83, -0.58], [0.83, -1.49, 0.33], [-0.46, 0.26, -1.45]]}, {"site": "O5", "mean": -1.91, "tensor": [[-2.78, 0.91, 0.6], [0.91, -1.73, -0.34], [0.59, -0.34, -1.2]]}]}, "ground_state": {"method": "r²SCAN", "program": "dft", "energy_above_hull_meV_per_atom": 0, "magnetic_order": "none"}, "run_times": {"this_property": ["HSE06 single point (28 atoms, 16 k-points): 20 s on 16 vCPUs (AMD EPYC).", "HSE06 DFPT permittivity and Born charges with their ground state (28 atoms, 16 k-points, further k-points of its own for the field's response): 69 s on 32 vCPUs (AMD EPYC).", "Together these used 42 vCPU-minutes."]}}